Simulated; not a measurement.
{"material": "amorphous Ge₃₄In₅Te₆₁", "family": "selector and phase-change alloys", "design": {"base": "Te", "second": "Ge", "second_percent": 34, "third": "In", "third_percent": 5, "fourth": null, "fourth_percent": 0}, "nominal_atomic_percent": {"Ge": 34.0, "In": 5.0, "Te": 61.0}, "method": "One cell of this glass, which learned potentials quenched from the melt and DFT then relaxed. One cell's values scatter about the glass's. The melts were cooled under a load, which was chosen to bring six trial glasses near their measured densities. So fast a quench leaves more disorder than a real glass has, and the composition may really crystallise or unmix. The cells were relaxed in r²SCAN+rVV10 at one k-point, without spin, first by VASP and then more tightly by our DFT code, which moved this cell's atoms by up to 0.53 Å. The density, the neighbours, the spectrum and HSE06's levels are our DFT code's, of the cells as it left them. The moduli, the formation energy and any dielectric constant are VASP's, of the cells as VASP had left them. A cell counts as relaxed if no force is over 0.15 eV/Å. A learned potential proposes how the ions follow a strain or a field, and directions in which it slides are pinned. That can leave one cell's modulus a fifth too high. The moduli are Voigt's averages, an upper bound. Neighbours are counted within 0.4 Å of the sum of their covalent radii but not across four-membered rings, and their means are over the atoms. The mean bond length averages each kind of bond's median. The formation energy is from the elements' crystals and molecules, whose runs had their own cutoff and k-meshes, with no correction. The electrons' responses are plain r²SCAN's. The spectrum is our DFT code's, of independent electrons on a 2×2×2 mesh, with the empty bands raised by HSE06's shift. Tauc's line is fitted where α is 100,000 to 400,000 per cm. The index is at 1550 nm, from that spectrum alone. The index leaves out the defects' absorption, below the Tauc gap or under 0.25 eV in r²SCAN. A nearly gapless cell's index can be a fifth from the others'. In plain r²SCAN this cell's gap is 0.27 eV at Γ, but 0.08 eV on the spectrum's mesh, so a gap at Γ overstates its band gap.", "check_against_measurements": {"summary": "Against measurements on chalcogenide films and glasses, this method's mean error, and its root-mean-square error in a change, were: density 3% low and 4% (32 cases, and 1 with no value); Young's modulus 14% low and 20% (32 cases); index 7% high and 11% (18 cases); dielectric constant κ 4% high and 24% (8 cases, and 2 with no value); Tauc gap 22% low and 29% (27 cases). Over amorphous materials of all sorts, they were 1% high and 2% for 50 bond lengths, and 1% high and 13% for 53 coordination numbers. Between like materials the Tauc gap did no better than predicting no change. There were too few cases to judge dielectric constant κ. No formation energy or thermal conductivity was compared. The check didn't have our DFT code's relaxation, spectra and levels, so the errors with those are untested.", "properties": {"density": {"bar": "met", "least_change_taken_as_resolved": "10%"}, "Young's modulus": {"bar": "missed, with an error in a change of 20%, against a bar of 13% and 44% for predicting no change", "least_change_taken_as_resolved": "22%"}, "refractive index": {"bar": "missed, with an error in a change of 11%, against a bar of 3.5% and 22% for predicting no change", "least_change_taken_as_resolved": "13%"}, "mean bond length": {"bar": "missed, with an error in a change of 2.7% among films, against a bar of 2% and 22% for predicting no change", "least_change_taken_as_resolved": "4%"}, "mean coordination number": {"bar": "missed, with an error in a change of 13% (15% among films), against a bar of 10% and 69% for predicting no change", "least_change_taken_as_resolved": "17%"}}, "failed": {"Tauc gap, between like materials": "an error in a change of 29%, against a bar of 9% and 24% for predicting no change"}}, "atoms_in_the_cell": {"Ge": 34, "In": 4, "Te": 61}, "density_g_per_cm3": 5.564, "youngs_modulus_gpa": null, "mean_coordination": 2.889, "mean_bond_length_angstrom": 2.708, "formation_energy_ev_per_atom": 0.013, "refractive_index": 4.607, "bulk_modulus_gpa": null, "shear_modulus_gpa": null, "hse06_gap_between_levels_at_gamma_ev": 0.395, "failures": ["It gave no response to a field. As VASP had left it, its gap in r²SCAN is under 0.25 eV, which is too narrow for a finite field."], "structure_from_the_learned_potential": {"cubic_cell_side_angstrom": 14.792, "positions_angstrom": {"Ge": [[0.017, 7.417, 4.711], [12.575, 0.32, 3.196], [4.995, 7.2, 9.577], [4.289, 5.835, 13.371], [10.911, 2.611, 5.825], [10.547, 11.414, 1.672], [11.771, 7.76, 3.001], [11.242, 2.793, 0.898], [13.8, 1.926, 8.515], [14.01, 4.192, 3.722], [2.449, 9.656, 7.2], [9.828, 10.465, 6.164], [4.317, 10.386, 10.867], [2.529, 0.376, 7.674], [10.879, 1.623, 13.518], [2.336, 13.569, 1.741], [4.257, 1.873, 14.251], [3.752, 2.576, 10.795], [5.46, 13.941, 11.736], [12.046, 13.548, 6.984], [8.592, 13.865, 4.459], [12.678, 5.264, 10.153], [7.813, 7.488, 5.205], [13.012, 8.588, 12.027], [9.522, 4.38, 3.144], [3.776, 8.255, 13.597], [11.518, 12.505, 12.545], [4.19, 14.12, 5.011], [4.994, 2.55, 2.971], [13.755, 10.835, 4.401], [10.148, 2.165, 9.593], [0.162, 3.228, 12.812], [14.033, 12.204, 1.087], [6.754, 7.541, 11.438]], "In": [[7.399, 14.732, 0.478], [8.449, 13.294, 8.449], [4.367, 6.239, 6.219], [4.885, 7.334, 2.508]], "Te": [[10.539, 8.231, 13.185], [2.096, 1.249, 12.302], [2.22, 7.016, 7.953], [11.01, 4.258, 8.291], [8.993, 8.857, 3.283], [5.454, 8.667, 5.024], [0.458, 5.394, 6.281], [5.948, 9.669, 12.932], [2.738, 1.362, 1.752], [7.567, 4.881, 4.779], [2.246, 8.903, 11.586], [13.266, 9.722, 1.461], [10.164, 5.179, 0.741], [13.766, 2.587, 1.504], [9.219, 7.956, 10.616], [6.325, 5.473, 8.069], [13.796, 11.011, 12.253], [6.757, 2.632, 0.903], [0.123, 13.442, 3.23], [12.138, 5.139, 12.75], [11.978, 0.332, 9.708], [0.144, 10.361, 8.47], [2.096, 0.935, 5.152], [3.611, 2.656, 8.209], [14.55, 12.381, 6.666], [11.401, 12.596, 4.307], [1.665, 9.396, 4.572], [4.145, 13.141, 7.443], [3.062, 4.407, 0.254], [9.942, 1.711, 3.011], [7.461, 7.479, 1.156], [4.092, 12.273, 3.155], [10.774, 11.579, 8.519], [8.256, 1.285, 8.055], [1.358, 12.422, 14.373], [3.277, 12.791, 10.825], [12.893, 7.789, 9.506], [7.417, 12.434, 10.935], [14.423, 6.833, 13.285], [0.108, 3.894, 10.114], [9.672, 3.362, 11.941], [7.461, 11.973, 6.114], [3.369, 5.167, 11.049], [0.565, 14.67, 9.256], [3.54, 5.175, 3.776], [9.101, 14.539, 12.982], [6.294, 0.859, 4.753], [12.545, 8.604, 5.512], [6.883, 5.676, 13.351], [9.011, 8.122, 7.393], [11.587, 5.056, 4.641], [11.857, 13.49, 0.381], [5.046, 13.505, 14.248], [6.087, 1.705, 11.527], [14.511, 6.457, 2.331], [13.313, 1.448, 5.566], [2.974, 8.9, 1.139], [13.345, 1.01, 12.879], [5.67, 9.743, 8.769], [7.962, 12.581, 2.183], [9.672, 10.829, 13.686]]}}, "structure_relaxed_by_dft": {"cubic_cell_side_angstrom": 14.732, "positions_angstrom": {"Ge": [[0.051, 7.289, 4.71], [12.59, 0.158, 3.203], [5.007, 7.256, 9.501], [4.149, 5.83, 13.315], [10.64, 2.596, 5.756], [10.431, 11.269, 1.619], [11.779, 7.529, 2.904], [11.289, 2.876, 0.854], [13.678, 1.849, 8.508], [13.7, 4.139, 3.82], [2.316, 9.513, 7.278], [9.712, 10.335, 6.114], [4.506, 10.506, 10.787], [2.504, 0.352, 7.638], [11.039, 1.8, 13.38], [2.374, 13.578, 1.631], [4.264, 1.932, 14.119], [3.873, 2.658, 10.674], [5.662, 14.132, 11.744], [11.854, 13.476, 6.948], [8.628, 13.652, 4.516], [12.475, 5.088, 10.351], [7.802, 7.296, 5.28], [13.074, 8.677, 11.961], [8.818, 4.171, 2.747], [3.746, 8.287, 13.458], [11.344, 12.619, 12.496], [4.232, 14.053, 4.937], [4.794, 2.689, 3.321], [13.647, 10.724, 4.377], [10.1, 2.057, 9.441], [0.298, 3.168, 12.732], [13.974, 12.071, 1.043], [6.782, 7.444, 11.378]], "In": [[7.626, 0.471, 0.914], [8.277, 13.151, 8.371], [4.213, 6.1, 6.175], [4.828, 7.416, 2.506]], "Te": [[10.713, 8.236, 13.279], [2.322, 1.209, 12.221], [2.086, 6.862, 7.922], [10.981, 4.06, 8.036], [8.942, 8.69, 3.309], [5.455, 8.506, 5.105], [0.393, 5.142, 6.161], [5.977, 9.619, 12.882], [2.716, 1.481, 1.607], [7.507, 4.672, 5.078], [2.313, 9.119, 11.425], [13.08, 9.613, 1.321], [10.239, 5.258, 0.685], [13.76, 2.492, 1.628], [9.315, 7.695, 10.706], [6.232, 5.393, 8.019], [13.616, 11.197, 12.024], [6.536, 3.173, 1.242], [0.209, 13.265, 3.21], [12.681, 5.241, 13.088], [11.872, 0.163, 9.64], [14.646, 10.186, 8.367], [2.12, 0.929, 5.088], [3.669, 2.618, 8.089], [14.368, 12.279, 6.617], [11.328, 12.334, 4.253], [1.726, 9.272, 4.592], [4.12, 13.045, 7.356], [2.632, 4.605, 0.196], [9.858, 1.623, 2.71], [7.447, 7.344, 1.286], [4.041, 12.183, 3.102], [10.622, 11.458, 8.43], [8.129, 1.186, 7.972], [1.313, 12.443, 14.223], [3.467, 12.912, 10.911], [12.788, 7.669, 9.567], [7.508, 12.494, 10.987], [0.001, 7.097, 13.269], [0.108, 3.862, 10.041], [9.951, 3.491, 11.701], [7.33, 11.793, 6.053], [3.253, 5.185, 10.958], [0.579, 14.571, 9.243], [3.379, 5.219, 3.621], [9.104, 0.073, 13.225], [6.447, 0.716, 4.668], [12.483, 8.447, 5.428], [6.726, 5.529, 13.235], [9.066, 8.004, 7.421], [11.198, 4.897, 4.365], [11.766, 13.418, 0.484], [5.24, 13.918, 14.315], [6.252, 1.969, 11.458], [14.379, 6.293, 2.34], [13.11, 1.452, 5.626], [2.913, 8.947, 1.071], [13.436, 0.92, 12.907], [5.831, 9.726, 8.724], [7.964, 12.615, 2.13], [9.609, 10.762, 13.495]]}}, "structure_as_vasp_had_left_it": {"cubic_cell_side_angstrom": 14.782, "positions_angstrom": {"Ge": [[0.082, 7.356, 4.713], [12.599, 0.215, 3.223], [5.006, 7.289, 9.478], [4.204, 5.857, 13.325], [10.799, 2.566, 5.802], [10.48, 11.332, 1.694], [11.889, 7.656, 2.873], [11.292, 2.863, 0.869], [13.733, 1.842, 8.551], [13.902, 4.134, 3.787], [2.373, 9.622, 7.263], [9.761, 10.408, 6.122], [4.447, 10.512, 10.812], [2.496, 0.349, 7.67], [11.007, 1.729, 13.474], [2.386, 13.61, 1.595], [4.229, 2.061, 14.299], [3.83, 2.623, 10.78], [5.591, 14.125, 11.847], [11.831, 13.573, 7.021], [8.651, 13.764, 4.601], [12.66, 5.187, 10.165], [7.857, 7.379, 5.238], [13.072, 8.647, 11.977], [9.295, 4.303, 3.024], [3.74, 8.298, 13.486], [11.366, 12.599, 12.567], [4.227, 14.083, 4.98], [4.855, 2.655, 3.32], [13.724, 10.832, 4.406], [10.126, 2.019, 9.55], [0.222, 3.21, 12.748], [14.015, 12.129, 1.052], [6.778, 7.477, 11.372]], "In": [[7.483, 0.359, 0.858], [8.281, 13.186, 8.449], [4.258, 6.175, 6.149], [4.887, 7.452, 2.465]], "Te": [[10.665, 8.228, 13.23], [2.224, 1.262, 12.348], [2.154, 6.956, 7.942], [11.022, 4.061, 8.174], [9.005, 8.776, 3.267], [5.506, 8.582, 5.06], [0.458, 5.243, 6.211], [5.963, 9.652, 12.886], [2.683, 1.455, 1.708], [7.558, 4.754, 5.017], [2.279, 9.094, 11.46], [13.144, 9.647, 1.278], [10.289, 5.277, 0.722], [13.788, 2.495, 1.585], [9.3, 7.744, 10.652], [6.273, 5.445, 7.995], [13.637, 11.162, 12.082], [6.563, 3.039, 1.24], [0.208, 13.352, 3.187], [12.397, 5.17, 12.844], [11.921, 0.13, 9.694], [14.768, 10.327, 8.391], [2.133, 0.929, 5.112], [3.69, 2.592, 8.181], [14.379, 12.405, 6.644], [11.372, 12.411, 4.256], [1.759, 9.343, 4.583], [4.08, 13.06, 7.398], [2.79, 4.541, 0.188], [9.921, 1.652, 2.831], [7.502, 7.43, 1.226], [4.055, 12.24, 3.103], [10.653, 11.505, 8.472], [8.164, 1.188, 8.042], [1.298, 12.445, 14.261], [3.41, 12.925, 10.932], [12.874, 7.754, 9.499], [7.468, 12.521, 11.06], [14.597, 6.942, 13.247], [0.163, 3.878, 10.013], [9.848, 3.42, 11.834], [7.367, 11.852, 6.094], [3.334, 5.186, 10.97], [0.589, 14.63, 9.303], [3.47, 5.233, 3.605], [9.11, 14.734, 13.304], [6.438, 0.713, 4.781], [12.554, 8.523, 5.425], [6.788, 5.591, 13.274], [9.091, 8.061, 7.407], [11.431, 4.937, 4.553], [11.804, 13.46, 0.486], [5.196, 13.764, 14.388], [6.202, 1.902, 11.559], [14.473, 6.337, 2.339], [13.242, 1.428, 5.657], [2.909, 8.939, 1.05], [13.435, 0.945, 12.917], [5.823, 9.795, 8.747], [8.004, 12.681, 2.222], [9.614, 10.761, 13.552]]}}, "notes_on_the_results": {"why_null": "Values of youngs_modulus_gpa, bulk_modulus_gpa and shear_modulus_gpa that aren't known to be sound are left out."}, "run_times": ["melt and quench on a learned NEP in LAMMPS, and an anneal on PET-MAD-S 1.6, 6 runs (99 to 101 atoms): 949 to 1,582 s each on 4 vCPUs (AMD EPYC).", "r²SCAN+rVV10 relaxation in our DFT code, 5 runs (99 to 101 atoms): 125 to 212 s each on 8 vCPUs (AMD EPYC).", "r²SCAN optical spectrum and HSE06 levels in our DFT code, 5 runs (99 to 101 atoms): 149 to 332 s each on 16 vCPUs (AMD EPYC, Intel Xeon)."]}